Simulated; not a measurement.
{"formula": "ScGaSn", "space_group": "Cmcm", "property": "Mössbauer parameters", "of": {"nucleus": "119Sn"}, "method": {"name": "r²SCAN", "program": "dft", "known_error": "In our tests its isomer shifts missed 27 measured ones by 0.12 mm/s on average, and its splittings were typically a quarter off, and too large for tin(II)."}, "notes": ["The parameters are for atoms at rest. Velocities are for the γ ray of 23.87 keV. The splitting has the sign of eQVzz, for the excited level's tabulated quadrupole moment Q of −132 mb (Stone, IAEA, INDC(NDS)-0833, 2021).", "The isomer shift is against CaSnO₃ or SnO₂, from the density at the nucleus by a straight line that is fitted to the measured shifts of 27 sites. How well it ranks similar crystals hasn't been tested.", "Spin–orbit coupling is left out, which can move the gradients at and beside Sn. In our tests it moved some heavy elements' by next to nothing, and Bi's in Bi₂Se₃ by over half."], "values": {"sites": {"Sn": {"isomer_shift_mm_per_s": 2.08, "quadrupole_splitting_mm_per_s": -1.75, "Vzz_1e21_V_per_m2": 20.0, "asymmetry": 0.59, "Vzz_axis": "along b"}}}, "structure": {"cell": {"a": 4.157, "b": 14.761, "c": 4.09}, "sites": [["Sc", "4c", 0, 0.0971, 0.25], ["Ga", "4c", 0, 0.7457, 0.25], ["Sn", "4c", 0, 0.4248, 0.25]], "relaxed_in": "r²SCAN", "starting_structure": "a calculated one from the Alexandria database"}, "ground_state": {"method": "r²SCAN", "program": "dft", "energy_above_hull_meV_per_atom": 108, "magnetic_order": "none"}, "notes_on_the_results": {"notes": ["By Löwdin's projections, Sn's valence shell holds 1.40 s and 2.87 p electrons, of which the p orbital along the axis of Vzz holds 0.78 electrons, and the two across it 1.04 each on average. These counts move charge from anions to cations, so they compare only between sites with like neighbours, and to about 0.03 electron. In our tests such counts followed large changes of a gradient, but not always those of about 10%. In a few test crystals an s electron was worth about +3.6 mm/s of shift, and a p electron −0.4."]}, "run_times": {"this_property": ["r²SCAN single point with electric field gradients (6 atoms, 3,234 k-points): 24 s on 16 vCPUs (Intel Xeon).", "r²SCAN single point with electric field gradients (6 atoms, 1,500 k-points): 40 s on 4 vCPUs (Intel Xeon).", "r²SCAN single point (6 atoms, 672 k-points): 34 s on 4 vCPUs (Intel Xeon).", "Together these used 11 vCPU-minutes."]}}